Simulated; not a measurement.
{"formula": "BaGa2Sn3", "space_group": "P6/mmm", "property": "relaxed structure and formation energy", "method": {"name": "r²SCAN", "program": "dft", "known_error": "On alloys and other crystals with few anions or none in our tests, it missed measured formation enthalpies by 0.05 eV per atom and volumes by 1.5% on average. Its competing phases and elements may have used any of our builds. Put on one zero, their energies agreed within 0.13 meV per atom in nine of ten, but about one magnetic run in fifty ended in another state."}, "notes": ["The values with spin–orbit coupling rest on a further run, with no atom moved. All the others leave it out.", "The hull is built from a list of measured and predicted phases of these elements, in the same method. Most of those were relaxed by a learned potential and then loosely by DFT, which in a few left the potential's cell as it was.", "The states at the Fermi level are averaged over about 0.1 eV.", "The formation energy is relative to bcc Ba, α-Ga and grey Sn.", "Our list of phases has no other structure of this formula, so none was compared.", "r²SCAN puts grey tin, the reference for Sn, about 0.1 eV per atom too far below white tin, the metal (against the real difference in Mehl et al., arXiv:2010.07168). So a metal's formation energy can be about 0.1 eV too high for each Sn atom, as our fit to measured intermetallics also finds, with a wide scatter. That changes its energy above the hull only where elemental Sn is a competing phase."], "caution": "Some of these results are doubtful; see the notes after them.", "structure": {"cell": {"a": 6.483, "c": 4.664}, "sites": [["Ba", "1a", 0, 0, 0], ["Ga", "2c", "1/3", "2/3", 0], ["Sn", "3g", 0.5, 0, 0.5]], "relaxed_in": "r²SCAN", "before_relaxation": {"source": "a calculated one from the Alexandria database", "space_group": "P6/mmm", "cell": {"a": 6.431, "c": 4.877}, "sites": [["Ba", "1a", 0, 0, 0], ["Ga", "2c", "1/3", "2/3", 0], ["Sn", "3g", 0.5, 0, 0.5]]}}, "values": {"formation_energy_eV_per_atom": -0.193, "energy_above_hull_meV_per_atom": 193, "cohesive_energy_eV_per_atom": 3.11, "band_gap_eV": 0.0, "states_at_fermi_level_per_eV_per_atom": 0.42, "unenhanced_sommerfeld_coefficient_mJ_per_K2_per_mol_of_atoms": 1.0, "density_g_per_cm3": 6.19, "volume_Å3_per_atom": 28.3, "magnetic_order": "none", "formation_energy_with_spin_orbit_eV_per_atom": -0.191, "band_gap_with_spin_orbit_eV": 0.0, "states_at_fermi_level_with_spin_orbit_per_eV_per_atom": 0.42, "dimensions_of_bonding": 3, "is_polar": false, "nearest_neighbours_Å": {"Ga–Sn": 2.99, "Ba–Ga": 3.74}, "neighbours": {"Ba": "6 Ga at 3.74 Å, 12 Sn at 3.99 Å and 2 Ba at 4.66 Å", "Ga": "6 Sn at 2.99 Å, 3 Ba at 3.74 Å and 3 Ga at 3.74 Å", "Sn": "4 Ga at 2.99 Å, 4 Sn at 3.24 Å and 4 Ba at 3.99 Å [icosahedron]"}, "lowest_mixture_of_other_formulas": [{"formula": "BaGa4", "space_group": "I4/mmm", "share_of_atoms": 0.417, "formation_energy_eV_per_atom": -0.509, "structure_is_from": "the Materials Project"}, {"formula": "Sn", "share_of_atoms": 0.333}, {"formula": "BaSn2", "space_group": "P-3m1", "share_of_atoms": 0.25, "formation_energy_eV_per_atom": -0.696, "structure_is_from": "the Materials Project"}], "energy_above_that_mixture_meV_per_atom": 193}, "notes_on_the_results": {"notes": ["DFT reaches this structure both by itself and after a learned potential has taken the relaxation's first steps. No distortion of lower symmetry was looked for, except any that an order of spins or orbitals brings, so the crystal may be unstable against one.", "In a separate calculation of its elastic constants at 0 K, a strain lowered the structure's energy, so it came out mechanically unstable. These values are for it undistorted.", "No moments survive from a start with parallel spins."]}, "run_times": {"relaxation_and_ground_state": ["The learned potential PET-MAD, first guess at the structure, which DFT may not use (6 atoms): 12 s on 4 vCPUs (Intel Xeon).", "r²SCAN single point, 5 runs (6 atoms): from 4 s (80 k-points, spin-polarised) to 12 s (704 k-points) on 4 vCPUs, summing to 41 s.", "r²SCAN relaxation, 3 runs (6 atoms): from 5 s (150 k-points, 4 steps) to 21 s (324 k-points, 7 steps) on 4 vCPUs, summing to 43 s.", "r²SCAN relaxation (6 atoms, 704 k-points, 5 steps): 14 s on 16 vCPUs (AMD EPYC).", "r²SCAN single point with band energies (6 atoms, 324 k-points, bands at 120 k-points): 12 s on 4 vCPUs (Intel Xeon).", "r²SCAN single point with density of states (6 atoms, 175 k-points, 1,400-point k-mesh for the density of states): 6 s on 4 vCPUs (Intel Xeon).", "r²SCAN+SOC single point with density of states (6 atoms, 175 k-points, 1,400-point k-mesh for the density of states): 13 s on 16 vCPUs (AMD EPYC).", "Together these used 15 vCPU-minutes."]}}